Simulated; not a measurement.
{"formula": "CaCu2O4", "space_group": "Pmna", "property": "refractive index and optical absorption", "method": {"name": "r²SCAN by independent particles, moved to HSE06's gap, without excitons, local fields, phonons or spin–orbit coupling", "program": "dft"}, "notes": ["The onsets share the error of HSE06's gap. In our one test on a compound with trivalent Cu, Ag or Au, the mixed-valent AgO, HSE06's gap was a few tenths of an eV narrower than the measured one, though it often overstates other metals' gaps between d levels.", "Coordinates of k are in the reciprocal axes of the conventional cell.", "The remaining notes are on the crystal's structure and ground state.", "In our tests on oxides and fluorides of Cu or Ag that is beyond divalent, the gap in r²SCAN was typically 45 to 65% narrower than HSE06's, which may itself be too wide."], "caution": "Some of these results are doubtful; see the notes after them.", "structure": {"cell": {"a": 5.255, "b": 3.939, "c": 8.232}, "sites": [["Ca", "2a", 0, 0, 0], ["Cu", "4h", 0, 0.3242, 0.3596], ["O", "4f", 0.2681, 0.5, 0], ["O", "4g", 0.25, 0.0998, 0.25]], "relaxed_in": "r²SCAN", "starting_structure": "a calculated one from the Alexandria database"}, "values": {"refractive_index_at_long_wavelengths": 2.39, "electronic_permittivity": 5.7, "refractive_index_at_589_nm": 2.63, "refractive_index_at_589_nm_by_polarisation": {"along a": 2.93, "along b": 2.21, "along c": 2.7}, "birefringence_at_long_wavelengths": 0.544, "birefringence_at_589_nm": 0.719, "abbe_number": null, "onset_of_direct_absorption_at_1_per_μm_eV": 2.7, "onset_above_band_gap_eV": 0.19, "onset_of_direct_absorption_at_10_per_μm_eV": 3.01, "direct_absorption_at_589_nm_per_μm": 0, "efficiency_of_an_ideal_solar_cell_0.5_μm_thick_by_direct_absorption_percent": 8.4}, "ground_state": {"method": "r²SCAN", "program": "dft", "energy_above_hull_meV_per_atom": 47, "magnetic_order": "none"}, "notes_on_the_results": {"notes": ["The shift to HSE06's gap, of 1.44 eV, is probably set by d or f levels. It would then be false for the other transitions, and this spectrum far from the real one.", "Every transition is moved up by 1.44 eV, which makes the least direct gap 2.63 eV, as in HSE06. The band gap in HSE06 is 2.50 eV, and without phonons nothing is absorbed between the two.", "The transition across r²SCAN's least direct gap, at a point near k = (0.4, 0, 0), is weak: its Kane energy 2|p|²/m is 0.01 eV, as a mean over polarisations (0.00 along a, 0.03 along b and 0.01 along c). That is summed over the 2 transitions within about 0.03 eV of the lowest. No transition at that point up to 3.0 eV higher has a mean Kane energy of 1 eV.", "Some polarisation reaches 1 per μm at 2.68 eV, and at 2.79 eV all of them do, a spread of 0.11 eV. By axis, it is first reached at 2.68 eV along a, 2.69 eV along b and 2.79 eV along c.", "Up to 10 eV, the mean ε₂, smoothed, has peaks of 9.1 at 4.3 eV, 11 at 4.9 eV, 2.5 at 7.7 eV and 2.6 at 9.3 eV.", "The mean index rises by 0.2869 from 656 to 486 nm, for an Abbe number of 5.7, which doesn't count, since the crystal absorbs at or near those wavelengths.", "Sunlight (AM1.5G) offers 6.2 mA/cm² above the band gap of 2.50 eV, of which a film 500 nm thick on a mirror, with no reflection at its front, absorbs 4.2 by direct transitions. With only the radiative loss of a perfect absorber with that gap, a film's efficiency would be 8.4%. That is as uncertain as the absorption near the edge.", "The shift exceeds the gap that it corrects, so the strength of the absorption near the edge is uncertain.", "If this gap lies between the filled and the empty d levels of Cu, HSE06 may overstate it, since in pyrite it sets such levels over 1 eV farther apart than GW does (Zhang and Jiang, 2021, Front. Chem. 9, 747972). The onsets would then be too high, and the index too low.", "In hindsight, the test on AgO probably shows no error of HSE06's.", "The remaining notes are on the crystal's structure and ground state.", "The crystal lies 47 meV per atom above another structure of this formula, one from the Materials Project in space group I4_1/a."], "on_the_method": {"known_error": "In our test on pyrite, in which so large a shift was set by d levels, this method put the edge of absorption over 1 eV too high."}}, "run_times": {"this_property": ["HSE06 single point with band energies (14 atoms, 108 k-points, bands at 10 k-points): 33 s on 16 vCPUs (AMD EPYC).", "r²SCAN single point with independent-particle optics, 2 runs (14 atoms, 108 k-points): 14 s (1 k-point for the optics, 28 empty bands) and 2.4 min (49 empty bands) on 4 vCPUs (AMD EPYC).", "Together these used 19 vCPU-minutes."]}}